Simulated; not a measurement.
{"formula": "C5H5ClCuN2O3", "space_group": "C2/c", "property": "band gap and magnetic moments under pressure", "method": {"name": "r²SCAN+rVV10, from cells of slightly less and more volume with the shape and atoms relaxed, at 0 K", "program": "dft", "known_error": "In our tests of r²SCAN on nine mostly stiff crystals without moments, the gap's dE/d ln V was on average 1.0 eV from the measured one and its dE/dP 7 meV per GPa, though a soft crystal's error per GPa can be many times that, and those tests say nothing of a magnet's slopes."}, "notes": ["Its molecules, chains or layers are only weakly bound to one another, so the modulus, and any slope per GPa, is rough.", "The remaining notes are on the crystal's structure and ground state.", "r²SCAN binds monovalent Cu in oxides too weakly against divalent Cu and the metal, by about 0.1 eV for each Cu atom in our test against measurement. So it makes Cu₂O unstable against CuO and Cu, though the real one is stable. r²SCAN binds monovalent Cu in halides too weakly against divalent Cu and the metal, by 0.3 to 0.5 eV for each Cu atom in our tests against measurement. So it makes the real CuCl, CuBr and CuI unstable, and halides with less Cu too stable.", "Without a U, the gap in r²SCAN+rVV10 of a compound with moments on an open d shell can be several times too narrow.", "r²SCAN+rVV10 can choose the wrong magnetic order, or give one to a crystal that really has none."], "caution": "Some of these results are doubtful; see the notes after them.", "values": {"gap_slope_with_pressure_meV_per_GPa": -8.0, "gap_slope_with_log_volume_eV": 0.14, "least_direct_gap_slope_with_log_volume_eV": 0.15, "log_moment_slope_with_log_volume": 0.01, "hydrostatic_bulk_modulus_GPa": 17.5}, "structure": {"cell": {"a": 17.973, "b": 6.124, "c": 13.295, "beta": 104.48}, "sites": [["Cu", "8f", 0.1168, 0.0653, 0.1432], ["C", "8f", 0.0838, 0.2027, 0.9203], ["C", "8f", 0.0896, 0.1714, 0.8193], ["C", "8f", 0.1373, 0.1355, 0.4642], ["C", "8f", 0.1395, 0.1718, 0.3619], ["C", "8f", 0.1691, 0.2921, 0.5509], ["O", "8f", 0.1624, 0.2289, 0.64], ["O", "8f", 0.2002, 0.4622, 0.5327], ["O", "8f", 0.2321, 0.2052, 0.1719], ["N", "8f", 0.1087, 0.0494, 0.9919], ["N", "8f", 0.1165, 0.0166, 0.2907], ["H", "8f", 0.0598, 0.35, 0.9444], ["H", "8f", 0.0738, 0.299, 0.7611], ["H", "8f", 0.1609, 0.3241, 0.3385], ["H", "8f", 0.227, 0.3404, 0.131], ["H", "8f", 0.2333, 0.2683, 0.76], ["Cl", "8f", 0.0377, 0.3508, 0.1321]], "relaxed_in": "r²SCAN+rVV10", "starting_structure": "a measured one from the Crystallography Open Database"}, "ground_state": {"method": "r²SCAN+rVV10", "program": "dft", "energy_above_hull_meV_per_atom": 198, "band_gap_eV": 1.63, "magnetic_order": "antiferromagnetic", "kind_of_order_is_decided_in_this_method": false}, "notes_on_the_results": {"notes": ["With 2% less and more volume (steps of 0.02 in ln V), and the shape and atoms relaxed, in the same magnetic order, the pressure changes by +0.38 and −0.32 GPa, which is a bulk modulus of 17.5 GPa. Each 1% of volume changes a by 0.64%, b by 0.38% and c by 0.05%, and the angles too.", "The r²SCAN+rVV10 gap changes by −3 meV when squeezed and by +3 meV when stretched, so dE/d ln V is 0.14 eV and dE/dP is −8.0 meV per GPa.", "The least direct gap changes by −3 meV when squeezed and by +2 meV when stretched, so its dE/d ln V is 0.15 eV and its dE/dP is −8.5 meV per GPa.", "The integral of the spin density's size, which is 0.07 μB per atom, changes by −0.02% when squeezed and by +0.01% when stretched, so d ln m/d ln V is 0.01.", "A slope of under 1 eV in the volume is within the method's error, so even its sign is unsure.", "The remaining notes are on the crystal's structure and ground state.", "Its volume ends 6% smaller than in the measured structure from which it began. The calculation leaves out thermal and zero-point expansion.", "The magnetic order is undecided, since the lowest states are too close to rank with confidence.", "The gap depends on the order: in r²SCAN+rVV10 and on the same k-points, another state, with a net moment of 0.5 μB per formula unit, has a gap that is 0.06 eV narrower."]}, "run_times": {"this_property": ["r²SCAN+rVV10 relaxation in a fixed cell, 7 runs (68 atoms, 60 k-points, spin-polarised): from 85 s (5 steps) to 4.2 min (8 steps) on 16 vCPUs (AMD EPYC), summing to 20 min.", "r²SCAN+rVV10 single point with band energies, 3 runs (68 atoms, 60 k-points, bands at 26 k-points, spin-polarised): 71 to 86 s each on 16 vCPUs (AMD EPYC), summing to 3.9 min.", "Together these used 6.3 vCPU-hours."]}}